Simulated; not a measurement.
{"formula": "CaLaCo", "space_group": "C2/m", "property": "plasma frequency and Fermi velocity", "method": {"name": "r²SCAN+rVV10", "program": "The DFT code and BoltzTraP2 26.3.1", "known_error": "In our tests on 28 metals, its plasma frequencies missed the measured ones by 13% in the median and were mostly too high, most of all in the magnets Fe and FeSn, at 1.7 and 2.6 times the measured."}, "notes": ["BoltzTraP2 interpolated the bands from 3350 irreducible k-points. The sums over the Fermi surface are at 300 K, without spin–orbit coupling. The plasma frequency is Drude's, unscreened. All electrons are taken to have one mean free path λ, which isn't calculated. Correlations that make electrons heavier are left out.", "These are the figures of the magnetic order that is given, and can change much with that order.", "The remaining notes are on the crystal's structure and ground state.", "r²SCAN puts the magnetic metals Cr, Fe and Co too low in energy beside many of their compounds, so one that has been made can seem unstable, most of all where that element is among its competing phases.", "r²SCAN+rVV10 can give a metal moments that are too large, or that the real one lacks, and can choose the wrong order."], "caution": "The crystal's structure or ground state is in some doubt; see the notes after the results.", "values": {"plasma_frequency_eV": 1.82, "rms_fermi_velocity_1e5_m_per_s": 2.22, "resistivity_times_mean_free_path_1e-16_ohm_m2": 35.9, "lowest_plasma_frequency_eV": 1.38, "highest_plasma_frequency_eV": 2.16, "resistivity_times_mean_free_path_along_best_axis_1e-16_ohm_m2": 26.0, "resistivity_times_mean_free_path_along_worst_axis_1e-16_ohm_m2": 56.8}, "structure": {"cell": {"a": 14.862, "b": 3.81, "c": 6.351, "beta": 100.25}, "sites": [["Ca", "4i", 0.0852, 0, 0.2806], ["La", "4i", 0.3399, 0, 0.1931], ["Co", "4i", 0.2513, 0, 0.5955]], "relaxed_in": "r²SCAN+rVV10", "starting_structure": "a calculated one from the Alexandria database"}, "ground_state": {"method": "r²SCAN+rVV10", "program": "dft", "energy_above_hull_meV_per_atom": 121, "magnetic_order": "antiferromagnetic"}, "notes_on_the_results": {"notes": ["The plasma frequency is 2.16 eV along b, 1.84 normal to the ab plane and 1.38 along a, with a root mean square of 1.82. On their own k-mesh, these sums have 0.76 states per eV and atom at the Fermi level.", "The resistivity times λ is 26.0 × 10⁻¹⁶ Ω m² along b, 36.4 at 3° from the normal to the ab plane and 56.8 at 3° from a, with a harmonic mean of 35.9.", "The remaining notes are on the crystal's structure and ground state.", "Another structure of this formula, one built by analogy with a form of NaLaCo, in space group P-3m1, lies 89 meV per atom below the crystal."]}, "run_times": {"this_property": ["r²SCAN+rVV10 single point with band energies, 15 runs (12 atoms, 320 k-points, spin-polarised): from 54 s (bands at 198 k-points) to 4.2 min (bands at 320 k-points) on 16 vCPUs, summing to 31 min.", "BoltzTraP2, band interpolation and Boltzmann transport, 4 runs (12 atoms): from 3 s (16 bands, 69 irreducible k-points) to 7 s (18 bands, 1,150 irreducible k-points) on 4 vCPUs (AMD EPYC), summing to 17 s.", "BoltzTraP2, band interpolation and Boltzmann transport (12 atoms, 18 bands, 3,350 irreducible k-points): 27 s on 32 vCPUs (AMD EPYC).", "Together these used 8.5 vCPU-hours."]}}